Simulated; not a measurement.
{"material": "amorphous SiO₂/largely crystalline HfO₂ with an oxide layer of 75% B and 25% Ce", "family": "dipole layers between amorphous silica and largely crystalline hafnia", "design": {"dopant": "B", "codopant": "Ce", "share": 25}, "added_cations_1e14_per_cm2": {"B": 5.44, "Ce": 1.81}, "method": "Learned potentials made this structure. NEP89 quenched the two films, and PET-MAD relaxed them, and then, with every mass set to 25 u, melted the middle of the stack at 5000 K, held it at 3200 K for 4.5 ps, cooled it to 1400 K in 9 ps and then to 100 K, and relaxed it. r²SCAN at 500 eV (PAW, Γ point, dipole correction) then relaxed it for up to 12 steps, towards 0.12 eV/Å. Atoms tagged 0 stayed where the potentials put them, and those tagged 2 moved as one body. The undoped stacks' and crystalline oxides' values were calculated beforehand in the DFT code, with the same PAW files. A threshold shift is the vacuum step of a blank, which is the same stack with a layer of HfO₂, less this stack's.", "check_against_measurements": "This method missed its check: for six elements, differences between mean shifts were 0.32 V off, where 0.25 was allowed and predicting no change gives 0.44. That supports a large change's direction, and not its size. The other quantities are unchecked. No measured shift was compared for B. No measured shift was compared for Ce.", "limits": "There is no silicon channel, gate metal or fixed charge, and the layer was put at the interface by hand. The potentials have no explicit long-range electrostatics. PET-MAD's energies favour large dipoles more than r²SCAN's do, so it probably exaggerates differences between layers. The slab's free faces can set its gap. The melt's height is fixed by an assumed volume for each oxide, which the added thickness mostly repeats.", "note": "This is one small glass. Its step scatters from glass to glass by 0.6 to 1.2 V, depending on the layer, so only the mean of many is a prediction. A state's shares are as the DFT code divides it among the atoms, and another division would give other shares.", "zero_of_the_shifts": "The blank only adds HfO₂ to HfO₂, which should shift nothing, yet its vacuum step lies 0.26 ± 0.05 V from that of the stack with no layer, for an unknown cause. So the zero of these shifts is unsure by about that much, and those from the blank were mostly more negative than the measured ones.", "threshold_shift_of_all_cells_V": {"mean": -0.508, "standard_error": 0.073, "cells": 122, "mean_from_the_stack_with_no_layer": -0.241}, "r2SCAN": {"vacuum_step_hafnia_less_silica_eV": -1.49, "slab_gap_eV": 1.751, "highest_filled_state_shares": {"Si": 0.0, "O": 0.94, "Hf": 0.04, "B": 0.01, "Ce": 0.0}, "lowest_empty_state_shares": {"Si": 0.0, "O": 0.04, "Hf": 0.0, "B": 0.0, "Ce": 0.96}, "threshold_shift_V": -0.293, "largest_force_left_eV_per_angstrom": 0.108, "dopants": {"B": {"effective_coordination_number": 2.98, "oxygen_bond_angstrom": 1.372, "share_of_its_oxygens_on_Si": 0.29, "share_of_its_oxygens_on_Hf": 0.53}, "Ce": {"effective_coordination_number": 5.23, "oxygen_bond_angstrom": 2.256, "share_of_its_oxygens_on_Si": 0.08, "share_of_its_oxygens_on_Hf": 0.83}}, "Si_O_Si_bridges": 43, "oxygens_on_one_Si": 10, "O_O_bonds": 0}, "structure_from_the_learned_potentials": {"cell_angstrom": [10.5, 10.5, 29.0], "elements": "Si Si Si O O Si O Si O O O O O Si O Si O Si O O O Si O O Si O O O O O Si Si Si O Si Si O Si O O O O Si O Si O O O O O Si Si O O O Si Si O O O Si O O Si O O O O O O O O O O Hf O Hf Hf Hf O O Hf O O O O O O Hf Hf O Hf Hf O O Hf Hf O O Hf Hf Hf O O O Hf O Hf O Hf Hf O O O O O Hf O O Hf O O O O O O O O O O Hf O O O O O Hf O O Hf O O O Hf B O O O O O B O B B O O Ce O B Ce O O O B O", "tags": "011111111000010101011101111100100011001111100111110000000001000010010111211122221121122112212122121221212111221211121122111121211211222121222221111111111111111111111", "positions_angstrom": [[6.223, 4.49, 6.58], [6.6, 4.152, 9.672], [8.336, 2.375, 10.872], [3.404, 3.124, 11.668], [0.653, 5.966, 14.469], [1.345, 5.691, 10.836], [0.773, 5.042, 9.477], [9.531, 8.496, 12.061], [0.691, 4.907, 12.1], [4.187, 0.811, 5.929], [7.568, 8.087, 6.031], [6.368, 3.982, 8.108], [7.666, 4.291, 5.832], [5.494, 6.426, 13.265], [9.73, 7.758, 7.512], [4.266, 1.771, 11.837], [4.166, 2.169, 8.124], [7.213, 10.121, 11.892], [9.373, 4.705, 7.766], [4.359, 9.883, 15.125], [3.396, 0.744, 12.744], [5.554, 9.18, 14.192], [4.89, 8.663, 6.384], [2.424, 9.382, 13.717], [10.276, 5.046, 13.447], [7.765, 5.141, 10.272], [8.974, 7.304, 11.087], [6.535, 9.418, 10.594], [3.679, 10.112, 8.223], [10.27, 10.38, 7.24], [6.92, 9.444, 9.02], [9.988, 9.17, 8.254], [6.169, 7.696, 6.84], [6.127, 0.39, 8.405], [8.03, 6.085, 11.576], [4.024, 4.603, 11.429], [9.416, 6.224, 5.483], [9.2, 7.764, 5.977], [9.61, 3.004, 10.024], [2.921, 5.504, 10.731], [4.837, 7.914, 13.432], [10.363, 9.51, 11.113], [1.215, 8.868, 10.489], [8.571, 9.499, 8.931], [10.389, 3.931, 8.779], [6.594, 6.585, 12.085], [8.166, 0.807, 11.3], [7.029, 2.635, 9.98], [1.194, 7.292, 10.823], [8.227, 9.171, 12.693], [9.216, 4.729, 6.136], [3.746, 9.859, 6.603], [6.428, 7.874, 8.464], [5.076, 3.48, 5.974], [2.205, 9.547, 6.062], [0.645, 10.102, 5.907], [0.906, 2.618, 6.237], [0.977, 9.071, 8.874], [0.717, 1.18, 5.435], [5.244, 4.559, 10.399], [3.995, 2.358, 6.503], [5.842, 6.102, 6.542], [2.51, 2.918, 6.111], [4.596, 0.791, 8.886], [4.456, 0.977, 10.451], [0.59, 2.769, 7.857], [10.373, 3.712, 5.56], [2.44, 9.595, 11.283], [10.183, 8.895, 5.211], [8.824, 5.532, 12.893], [5.696, 2.279, 12.372], [4.426, 5.298, 12.825], [9.803, 4.689, 21.966], [8.09, 3.301, 19.774], [7.325, 6.849, 15.918], [4.244, 3.448, 19.864], [1.054, 0.554, 22.259], [6.303, 8.462, 23.356], [2.799, 3.216, 23.359], [6.303, 9.936, 21.967], [3.175, 6.143, 17.976], [9.915, 2.324, 19.56], [6.303, 1.964, 21.774], [1.064, 0.8, 20.133], [8.128, 8.585, 19.972], [4.551, 1.919, 23.732], [1.053, 1.924, 23.732], [5.995, 4.236, 18.727], [6.245, 2.281, 19.676], [9.803, 3.218, 23.359], [2.804, 9.939, 21.973], [7.994, 4.835, 18.409], [6.3, 3.215, 23.358], [2.369, 8.968, 18.745], [1.053, 7.172, 23.732], [9.806, 8.467, 23.36], [8.336, 10.08, 18.517], [2.803, 1.966, 21.773], [6.65, 8.609, 15.202], [4.553, 0.552, 22.258], [4.551, 5.801, 22.252], [1.106, 10.166, 17.781], [6.306, 7.213, 21.77], [4.711, 5.837, 20.045], [8.049, 1.92, 23.73], [10.318, 5.206, 16.354], [6.827, 6.612, 17.857], [2.579, 2.148, 19.689], [8.054, 7.17, 23.725], [1.052, 5.806, 22.256], [9.78, 7.282, 19.675], [1.049, 4.366, 23.785], [8.018, 6.054, 20.139], [6.085, 1.336, 17.987], [1.07, 3.377, 19.625], [4.552, 4.361, 23.78], [0.546, 7.986, 15.133], [1.102, 6.504, 20.121], [9.809, 1.969, 21.775], [2.804, 8.465, 23.358], [4.556, 0.862, 20.092], [9.296, 7.137, 15.744], [1.272, 6.863, 16.728], [7.975, 0.83, 20.039], [8.051, 4.362, 23.781], [10.123, 8.936, 18.577], [9.805, 9.939, 21.972], [2.668, 1.053, 17.962], [9.652, 6.0, 18.172], [6.302, 4.686, 21.966], [6.444, 7.581, 19.605], [2.224, 9.349, 16.031], [4.554, 7.168, 23.725], [2.802, 7.216, 21.772], [9.814, 7.218, 21.773], [9.985, 0.939, 18.115], [8.052, 5.801, 22.254], [4.635, 8.435, 19.742], [2.8, 4.689, 21.97], [8.053, 0.551, 22.259], [4.555, 9.609, 23.783], [8.052, 9.611, 23.784], [1.055, 9.615, 23.789], [2.935, 7.278, 19.584], [3.019, 9.605, 14.968], [10.468, 8.137, 13.284], [6.156, 5.947, 14.633], [8.002, 4.862, 16.312], [9.478, 3.458, 17.618], [10.309, 9.701, 16.021], [6.819, 2.712, 13.034], [6.06, 10.255, 13.054], [9.276, 0.071, 15.711], [2.109, 5.83, 17.205], [1.637, 4.589, 16.946], [6.496, 9.188, 18.186], [8.374, 2.584, 15.723], [7.985, 3.054, 12.341], [2.747, 10.062, 12.538], [4.594, 10.194, 18.192], [8.154, 0.156, 16.485], [9.482, 1.038, 14.779], [6.792, 2.782, 14.376], [4.898, 4.585, 19.474], [9.942, 3.911, 14.61]]}, "structure_after_r2SCAN": {"cell_angstrom": [10.5, 10.5, 29.0], "elements": "Si Si Si O O Si O Si O O O O O Si O Si O Si O O O Si O O Si O O O O O Si Si Si O Si Si O Si O O O O Si O Si O O O O O Si Si O O O Si Si O O O Si O O Si O O O O O O O O O O Hf O Hf Hf Hf O O Hf O O O O O O Hf Hf O Hf Hf O O Hf Hf O O Hf Hf Hf O O O Hf O Hf O Hf Hf O O O O O Hf O O Hf O O O O O O O O O O Hf O O O O O Hf O O Hf O O O Hf B O O O O O B O B B O O Ce O B Ce O O O B O", "tags": "011111111000010101011101111100100011001111100111110000000001000010010111211122221121122112212122121221212111221211121122111121211211222121222221111111111111111111111", "positions_angstrom": [[6.223, 4.49, 6.58], [6.698, 4.136, 9.656], [8.426, 2.371, 10.875], [3.482, 3.183, 11.734], [0.871, 6.035, 14.35], [1.488, 5.7, 10.72], [0.829, 5.053, 9.404], [9.64, 8.482, 12.013], [0.904, 4.904, 12.01], [4.187, 0.811, 5.929], [7.568, 8.087, 6.031], [6.368, 3.982, 8.108], [7.666, 4.291, 5.832], [5.657, 6.469, 13.238], [9.73, 7.758, 7.512], [4.322, 1.809, 11.844], [4.166, 2.169, 8.124], [7.336, 10.129, 11.85], [9.373, 4.705, 7.766], [4.59, 9.938, 15.064], [3.476, 0.752, 12.74], [5.785, 9.234, 14.153], [4.89, 8.663, 6.384], [2.62, 9.337, 13.706], [10.511, 5.077, 13.351], [7.888, 5.123, 10.219], [9.117, 7.289, 11.018], [6.57, 9.452, 10.592], [3.679, 10.112, 8.223], [10.27, 10.38, 7.24], [6.922, 9.45, 9.008], [9.988, 9.17, 8.254], [6.169, 7.696, 6.84], [6.127, 0.39, 8.405], [8.188, 6.061, 11.516], [4.122, 4.645, 11.425], [9.416, 6.224, 5.483], [9.2, 7.764, 5.977], [9.699, 3.02, 10.053], [3.063, 5.494, 10.593], [5.065, 7.986, 13.379], [10.455, 9.528, 11.096], [1.298, 8.88, 10.465], [8.571, 9.499, 8.931], [10.389, 3.931, 8.779], [6.766, 6.545, 12.064], [8.306, 0.801, 11.28], [7.145, 2.621, 9.947], [1.336, 7.298, 10.769], [8.308, 9.113, 12.623], [9.216, 4.729, 6.136], [3.746, 9.859, 6.603], [6.428, 7.874, 8.464], [5.076, 3.48, 5.974], [2.205, 9.547, 6.062], [0.645, 10.102, 5.907], [0.906, 2.618, 6.237], [0.977, 9.071, 8.874], [0.717, 1.18, 5.435], [5.387, 4.52, 10.465], [3.995, 2.358, 6.503], [5.842, 6.102, 6.542], [2.51, 2.918, 6.111], [4.596, 0.791, 8.886], [4.481, 1.029, 10.446], [0.59, 2.769, 7.857], [10.373, 3.712, 5.56], [2.522, 9.6, 11.272], [10.183, 8.895, 5.211], [9.03, 5.509, 12.811], [5.763, 2.291, 12.368], [4.504, 5.427, 12.787], [10.197, 4.847, 21.866], [8.472, 3.442, 19.708], [7.595, 6.91, 15.828], [4.597, 3.597, 19.734], [1.448, 0.712, 22.159], [6.697, 8.62, 23.256], [3.193, 3.374, 23.258], [6.697, 10.094, 21.866], [3.513, 6.263, 17.834], [10.286, 2.447, 19.451], [6.697, 2.122, 21.673], [1.453, 0.932, 20.037], [8.525, 8.714, 19.875], [4.945, 2.077, 23.631], [1.447, 2.082, 23.631], [6.378, 4.361, 18.628], [6.626, 2.42, 19.582], [10.197, 3.376, 23.258], [3.198, 10.097, 21.872], [8.369, 4.944, 18.325], [6.694, 3.373, 23.258], [2.724, 9.068, 18.666], [1.447, 7.33, 23.632], [10.2, 8.625, 23.26], [8.717, 10.203, 18.43], [3.197, 2.124, 21.673], [6.886, 8.683, 15.168], [4.947, 0.71, 22.158], [4.945, 5.959, 22.151], [1.468, 10.273, 17.701], [6.7, 7.371, 21.669], [5.102, 5.977, 19.927], [8.443, 2.078, 23.629], [10.643, 5.282, 16.244], [7.191, 6.733, 17.77], [2.958, 2.281, 19.592], [8.448, 7.327, 23.625], [1.446, 5.964, 22.155], [10.161, 7.393, 19.564], [1.443, 4.524, 23.684], [8.4, 6.191, 20.034], [6.479, 1.468, 17.906], [1.444, 3.494, 19.501], [4.946, 4.518, 23.679], [0.795, 8.081, 15.033], [1.484, 6.634, 20.019], [10.203, 2.126, 21.674], [3.198, 8.623, 23.258], [4.946, 1.005, 19.995], [9.568, 7.244, 15.698], [1.612, 6.95, 16.556], [8.369, 0.967, 19.944], [8.445, 4.52, 23.68], [10.49, 9.021, 18.429], [10.199, 10.097, 21.871], [3.064, 1.151, 17.879], [10.037, 6.084, 18.076], [6.696, 4.844, 21.866], [6.826, 7.721, 19.513], [2.504, 9.451, 16.016], [4.948, 7.325, 23.625], [3.196, 7.374, 21.671], [10.208, 7.376, 21.672], [10.361, 1.036, 18.026], [8.446, 5.959, 22.154], [5.002, 8.566, 19.621], [3.194, 4.846, 21.869], [8.447, 0.709, 22.158], [4.949, 9.767, 23.683], [8.446, 9.769, 23.684], [1.449, 9.772, 23.688], [3.308, 7.382, 19.468], [3.262, 9.64, 14.927], [10.598, 8.156, 13.223], [6.318, 6.012, 14.617], [8.327, 4.957, 16.207], [9.786, 3.537, 17.517], [10.612, 9.844, 15.851], [6.882, 2.704, 13.039], [6.248, 10.344, 13.049], [9.554, 0.18, 15.561], [2.45, 5.932, 17.06], [1.976, 4.684, 16.81], [6.875, 9.317, 18.114], [8.616, 2.678, 15.574], [8.049, 3.042, 12.343], [2.865, 10.053, 12.516], [4.963, 10.319, 18.113], [8.494, 0.301, 16.411], [9.642, 1.098, 14.562], [6.881, 2.777, 14.385], [5.278, 4.721, 19.365], [10.233, 3.937, 14.511]]}, "run_times": ["melt and quench of 2 cells with the learned potential PET-MAD, 64 runs (165 atoms): 2,127 to 4,550 s each on 4 vCPUs (AMD EPYC, Intel Xeon).", "r²SCAN relaxation, 126 runs (165 atoms): 375 to 9,217 s each on 16 vCPUs (AMD EPYC, Intel Xeon).", "HSE06 single point, 3 runs (165 atoms): 893 to 955 s each on 16 vCPUs (Intel Xeon).", "r²SCAN relaxation, with no result as it passed its time limit: 21,604 s on 16 vCPUs (Intel Xeon)."]}